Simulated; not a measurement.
{"formula": "ZnCO3", "space_group": "R-3c", "property": "relaxed structure and ground state", "method": {"name": "BEEF-vdW", "program": "VASP 6.6.1", "in_general": "The crystal is relaxed with density functional theory in VASP, a plane-wave PAW code, using BEEF-vdW, a nonlocal van der Waals functional that was trained on molecules, solids and surfaces, with spin. DFT starts from a learned potential's guess (PET-MAD or PET-OMat) where that lies near the starting structure, and from the starting structure too where the guess goes far. A few collinear magnetic orders are tried wherever a moment survives, and the relaxation keeps the starting symmetry unless such an order lowers it. All this is at 0 K, for perfectly ordered crystals, without zero-point energy, spin–orbit coupling or a Hubbard U. VASP gives the energies, forces and stresses, and our own optimiser moves the atoms and the cell, with the stress corrected for the finite cutoff."}, "values": {"volume_Å3_per_atom": 9.91, "density_g_per_cm3": 4.2, "formation_energy_eV_per_atom": -1.408, "band_gap_eV": 3.69, "least_direct_gap_eV": 4.63, "magnetic_order": "none"}, "structure": {"cell": {"a": 4.728, "c": 15.362}, "sites": [["Zn", "6b", 0, 0, 0], ["C", "6a", 0, 0, 0.25], ["O", "18e", 0.2737, 0, 0.25]], "relaxed_in": "BEEF-vdW", "starting_structure": "a measured one from the Crystallography Open Database", "before_relaxation": {"space_group": "R-3c", "cell": {"a": 4.653, "c": 15.025}, "sites": [["Zn", "6b", 0, 0, 0], ["C", "6a", 0, 0, 0.25], ["O", "18e", 0.2764, 0, 0.25]]}}, "measured": ["Measured at an unlisted temperature: a = 4.653 Å and c = 15.025 Å (American Mineralogist 46, 1283, 1961; COD 9000099). The relaxed volume is 5.6% larger. In the measured cell, the relaxed fractional coordinates put every atom within 0.02 Å of its measured place."], "notes_on_the_results": {"notes": ["Relaxed ZnCO₃: space group R-3c, 10 atoms in the primitive cell, 9.91 Å³ per atom, 4.20 g/cm³", "Neighbours: Zn has 6 O at 2.16 Å [ZnO₆ octahedron]. C has 3 O at 1.29 Å. O has 1 C at 1.29 Å and 2 Zn at 2.16 Å. The shortest Zn–Zn distance is 3.74 Å.", "Formation energy: −1.408 eV per atom, from hcp Zn (space group P6_3/mmc), graphite (space group P6_3/mmc) and O₂ molecules.", "Magnetism: no moments survive from a start with parallel spins.", "Band gap (BEEF-vdW): 3.69 eV, indirect, from the zone-boundary point k = (0, 0.5, 1) to a point near k = (0, 0, 0.8). The least direct gap is 4.63 eV, at a point near k = (0, 0, 0.4). Here k is in the reciprocal axes of the conventional cell."]}, "run_times": {"this_calculation": ["VASP, BEEF-vdW single point, 2 runs (10 atoms): 27 s (4×4×4 k-mesh, spin-polarised, light settings) and 45 s (200 k-points) on 16 vCPUs (AMD EPYC).", "The learned potential PET-OMat, finite-difference Hessian to precondition DFT's relaxation (10 atoms): 17 s on 4 vCPUs (AMD EPYC).", "VASP, BEEF-vdW relaxation (10 atoms, 4×4×4 k-mesh, 3 steps): 46 s on 16 vCPUs (Intel Xeon).", "VASP, BEEF-vdW single point with band energies (10 atoms, 108 k-points, bands at 135 k-points): 59 s on 16 vCPUs (Intel Xeon).", "Together these used 48 vCPU-minutes."]}}